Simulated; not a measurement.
{"formula": "Gd3ZnO", "space_group": "Pm-3m", "property": "relaxed structure and formation energy", "method": {"name": "r²SCAN", "program": "dft", "known_error": "On compounds other than oxides and halides in our tests, it missed measured formation enthalpies by 0.06 eV per atom and volumes by 1.6% on average. Its competing phases and elements may have used one too. Put on one zero, their energies agreed within 0.13 meV per atom in nine of ten, but about one magnetic run in fifty ended in another state."}, "notes": ["A learned potential took the relaxation's first steps, and DFT finished it. No distortion of lower symmetry was looked for, except any that an order of spins or orbitals brings, so the crystal may be unstable against one.", "The hull is built from a list of measured and predicted phases of these elements, in the same method. Most of those were relaxed by a learned potential and then loosely by DFT, which in a few left the potential's cell as it was.", "The states at the Fermi level are averaged over about 0.1 eV.", "The formation energy is relative to ferromagnetic hcp Gd, hcp Zn and O₂ molecules.", "Our list of phases has no other structure of this formula, so none was compared.", "r²SCAN can choose the wrong magnetic order in a metal."], "values": {"formation_energy_eV_per_atom": -1.308, "energy_above_hull_meV_per_atom": 79, "cohesive_energy_eV_per_atom": 4.58, "band_gap_eV": 0.0, "states_at_fermi_level_per_eV_per_atom": 0.52, "unenhanced_sommerfeld_coefficient_mJ_per_K2_per_mol_of_atoms": 1.23, "density_g_per_cm3": 8.43, "volume_Å3_per_atom": 21.79, "magnetic_order": "antiferromagnetic", "kind_of_order_is_decided_in_this_method": true, "net_moment_μB_per_formula_unit": 0.0, "dimensions_of_bonding": 3, "is_polar": false, "nearest_neighbours_Å": {"Gd–O": 2.39, "Gd–Zn": 3.38}, "neighbours": {"Gd": "2 O at 2.39 Å (180° apart), 8 Gd at 3.38 Å and 4 Zn at 3.38 Å", "Zn": "12 Gd at 3.38 Å [cuboctahedron]", "O": "6 Gd at 2.39 Å [OGd₆ octahedron]"}, "lowest_mixture_of_other_formulas": [{"formula": "Gd2Zn", "space_group": "I4/mmm", "share_of_atoms": 0.6, "formation_energy_eV_per_atom": -0.244, "structure_is_from": "Alexandria"}, {"formula": "Gd2O3", "space_group": "Ia-3", "share_of_atoms": 0.333, "formation_energy_eV_per_atom": -3.722, "structure_is_from": "the Materials Project"}, {"formula": "Gd", "share_of_atoms": 0.067}], "energy_above_that_mixture_meV_per_atom": 79}, "structure": {"cell": {"a": 4.776}, "sites": [["Gd", "3c", 0, 0.5, 0.5], ["Zn", "1a", 0, 0, 0], ["O", "1b", 0.5, 0.5, 0.5]], "relaxed_in": "r²SCAN", "before_relaxation": {"source": "a calculated one from the Alexandria database", "space_group": "Pm-3m", "cell": {"a": 4.797}, "sites": [["Gd", "3c", 0, 0.5, 0.5], ["Zn", "1a", 0, 0, 0], ["O", "1b", 0.5, 0.5, 0.5]]}}, "notes_on_the_results": {"notes": ["In its magnetic order, a distortion strains the crystal by up to 0.4% and shifts atoms by up to 0.03 Å, which is averaged out in the structure that is given. Before that averaging, 2/3 of Gd has 2 O at 2.38 Å and 1/3 has 2 O at 2.39 and 2.41 Å."]}, "run_times": {"relaxation_and_ground_state": ["The learned potential PET-OMat, first guess at the structure, which DFT may not use (5 atoms): 7 s on 4 vCPUs (Intel Xeon).", "r²SCAN single point, 10 runs (spin-polarised): from 4 s (5 atoms, 5×5×5 k-mesh) to 39 s (10 atoms, 432 k-points) on 4 vCPUs, summing to 2.3 min.", "r²SCAN relaxation, 2 runs (spin-polarised, 4 steps): 13 s (5 atoms, 500 k-points) and 38 s (10 atoms, 192 k-points) on 4 vCPUs (AMD EPYC).", "r²SCAN single point with band energies (10 atoms, 432 k-points, bands at 121 k-points, spin-polarised): 3.0 min on 4 vCPUs (Intel Xeon Platinum 8488C).", "Together these used 25 vCPU-minutes."]}}